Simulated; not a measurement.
{"formula": "Li4Al3Ge3O12I", "space_group": "P-43n", "property": "electronic permittivity and Born charges", "method": {"name": "HSE06 perturbation theory, with the ions held, on the structure from r²SCAN", "program": "dft", "known_error": "In our tests of HSE06 on 19 crystals without moments, the electronic permittivity was typically 2% from the measured one, and at worst 35% too low."}, "notes": ["The indices and the reflectance, at normal incidence, hold well below the gap and above the vibrations, and the polarisability is by Clausius and Mossotti's relation.", "Tensors have x along a and y in the plane of a and b, and a Born tensor is that of the atom at its site's listed position, with a row for each direction of the field.", "The structure's stability wasn't tested in HSE06.", "The values leave out spin–orbit coupling.", "The remaining notes are on the crystal's structure and ground state.", "The gap in r²SCAN is typically 20 to 30% too narrow, by our tests.", "With spin–orbit coupling a gap in r²SCAN is usually too narrow, so it needn't be nearer the real one than the gap without."], "caution": "The crystal's structure or ground state is in some doubt; see the notes after the results.", "structure": {"cell": {"a": 8.725}, "sites": [["Li", "8e", 0.1897, 0.1897, 0.1897], ["Al", "6c", 0.25, 0.5, 0], ["Ge", "6d", 0.25, 0, 0.5], ["O", "24i", 0.0926, 0.3602, 0.6404], ["I", "2a", 0, 0, 0]], "relaxed_in": "r²SCAN", "starting_structure": "a calculated one from the Materials Project"}, "values": {"electronic_permittivity": 2.59, "refractive_index": 1.61, "principal_refractive_indices": [1.611, 1.611, 1.611], "birefringence": 0.0, "reflectance_below_the_gap": 0.055, "electronic_polarisability_Å3_per_formula_unit": 27.5, "electronic_permittivity_tensor": [[2.59, 0, 0], [0, 2.59, 0], [0, 0, 2.59]], "born_charges_e": [{"site": "Li", "mean": 1.09, "tensor": [[1.09, 0.01, 0.08], [0.08, 1.09, 0.01], [0.01, 0.08, 1.09]]}, {"site": "Al", "mean": 2.65, "tensor": [[2.92, 0, 0], [0, 2.51, 0.36], [0, -0.36, 2.51]]}, {"site": "Ge", "mean": 3.13, "tensor": [[3.3, 0, 0], [0, 3.04, -0.16], [0, 0.16, 3.04]]}, {"site": "O", "mean": -1.73, "tensor": [[-1.53, 0.1, 0.06], [0.09, -1.86, -0.58], [-0.05, -0.57, -1.79]]}, {"site": "I", "mean": -0.96}]}, "ground_state": {"method": "r²SCAN", "program": "dft", "energy_above_hull_meV_per_atom": 0, "magnetic_order": "none"}, "notes_on_the_results": {"notes": ["The remaining notes are on the crystal's structure and ground state.", "The competing phase LiI in space group P6_3mc has its ions in tetrahedra, and isn't the usual form, which is rock salt.", "The ground state's band edges weren't searched for again with spin–orbit coupling, so its gap with that may be too wide."]}, "run_times": {"this_property": ["HSE06 single point (46 atoms, 4 k-points): 19 s on 16 vCPUs (Intel Xeon).", "HSE06 DFPT permittivity and Born charges with their ground state (46 atoms, 4 k-points, further k-points of its own for the field's response): 1.9 min on 16 vCPUs (Intel Xeon).", "Together these used 36 vCPU-minutes."]}}